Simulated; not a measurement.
{"formula": "Yb4Ni13C4", "space_group": "Cmmm", "property": "magnetic ground state among collinear orders", "method": {"name": "r²SCAN", "program": "dft", "known_error": "On compounds of Ce, Yb and the actinides in our tests, it told rightly whether a magnet has a net moment or is an antiferromagnet in 29 of 41, and gave moments to 30 of 43 that have no magnetic order. Its competing phases and elements may have used any of our builds. Put on one zero, their energies agreed within 0.13 meV per atom in nine of ten, but about one magnetic run in fifty ended in another state."}, "notes": ["The moments are spins alone, and a site's is that within a sphere whose radius is about 0.4 of its atom's shortest bond.", "A label such as Yb1 counts that element's sites, in the structure's order.", "The values with spin–orbit coupling rest on a further run, with no atom moved and the spins started along c. All the others leave it out.", "r²SCAN binds trivalent Yb too weakly, by about 0.6 eV for each Yb atom beyond its usual error, and divalent YbCl₂ by 0.4, in our tests against measurement. It also puts Yb's filled 4f levels too high, which narrows the gap of a compound of divalent Yb or closes it.", "Plain r²SCAN's moments in the antiferromagnetic metals that we tested were about right where the measured ones are large, but 1 to 2 μB too high where those are about 2 μB or less. Plain r²SCAN also gives moments, small or large, to many metals that have no magnetic order."], "caution": "Some of these results are doubtful; see the notes after them.", "values": {"magnetic_order": "antiferromagnetic", "kind_of_order_is_decided_in_this_method": false, "net_moment_μB_per_formula_unit": 0.0, "site_moments_μB": {"Yb1": [0.44, -0.44], "Yb2": [0.52, -0.52], "Ni1": [0.39, -0.39], "Ni3": [0.36, -0.36], "Ni5": [0.28, -0.28]}, "with_spin_orbit": {"sizes_of_spin_moments_μB": {"Yb": {"from": 0.31, "to": 0.41}, "Ni": {"from": 0.0, "to": 0.38}}}, "without_it_on_the_same_k_points": {"sizes_of_spin_moments_μB": {"Yb": 0.48, "Ni": {"from": 0.0, "to": 0.4}}}, "list_of_orders": [{"order": "the ground state's order (spins opposed in all of the Ni5–Ni5 pairs at 3.72 Å, none of the Yb1–Yb1 pairs at 3.47 Å, none of the Yb1–Yb2 pairs at 4.05 Å and all of the Ni3–Yb1 pairs at 2.66 Å)", "energy_meV_per_magnetic_atom": -2.6}, {"order": "spins opposed in all of the Ni5–Ni5 pairs at 3.72 Å, none of the Yb1–Yb1 pairs at 3.47 Å, all of the Yb1–Yb2 pairs at 4.05 Å and none of the Ni3–Yb1 pairs at 2.66 Å", "energy_meV_per_magnetic_atom": -1.0}, {"order": "spins opposed in all of the Ni5–Ni5 pairs at 3.72 Å, none of the Yb1–Yb1 pairs at 3.47 Å, all of the Yb1–Yb2 pairs at 4.05 Å and all of the Ni3–Yb1 pairs at 2.66 Å", "energy_meV_per_magnetic_atom": -0.5}, {"order": "parallel spins", "energy_meV_per_magnetic_atom": 0}]}, "structure": {"cell": {"a": 11.637, "b": 11.819, "c": 3.833}, "sites": [["Yb", "4g", 0.1487, 0, 0], ["Yb", "4i", 0, 0.3094, 0], ["Ni", "2c", 0.5, 0, 0.5], ["Ni", "4e", 0.25, 0.25, 0], ["Ni", "4g", 0.3775, 0, 0], ["Ni", "8q", 0.1074, 0.1778, 0.5], ["Ni", "8q", 0.1813, 0.3922, 0.5], ["C", "4f", 0.25, 0.25, 0.5], ["C", "4j", 0, 0.0572, 0.5]], "relaxed_in": "r²SCAN", "starting_structure": "a calculated one from the Materials Project"}, "ground_state": {"method": "r²SCAN", "program": "dft", "energy_above_hull_meV_per_atom": 8}, "notes_on_the_results": {"notes": ["By their coarse meshes of k-points, the list's energies can be several meV off.", "One compound that might be among its lowest competing phases, Yb₁₁Ni₆₀C₆ (from the Materials Project, space group Im-3m, with 77 atoms in its primitive cell), went uncalculated, so the energy above the hull may be too low.", "The magnetic order is undecided, since the lowest states are too close to rank with confidence. One of them has a net moment of 1.9 μB per formula unit, and the values are for another. Ni spins are parallel out to 2.85 Å, and opposed in all of the Ni5–Ni5 pairs at 3.72 Å and in none of the Ni1–Ni1 pairs at 3.83 Å. Yb spins are parallel out to 4.51 Å, and opposed in all of the Yb1–Yb2 pairs at 4.67 Å and in none of the Yb1–Yb1 pairs at 5.16 Å. The spins form (100) layers 1.8 to 2.3 Å apart, three up and three down.", "This is the lowest state found from 73 collinear starts. The list's distances and energies, per magnetic atom, are from rougher runs with fewer k-points, on the structure relaxed from parallel spins. With the two compared states relaxed and with the full k-points, this state lies 4.0 meV per magnetic atom below parallel spins. The list leaves out further states, from 0.0 up. The atoms that count as magnetic here are all of the Yb and 54% of the Ni."]}}